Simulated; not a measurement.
{"formula": "Ti4NiC2", "space_group": "Cmcm", "property": "electric field gradients and quadrupole couplings", "method": {"name": "r²SCAN", "program": "our DFT code", "known_error": "In our tests on 74 crystals, 83 quadrupole couplings of various elements lay typically 10% from the measured ones, and within 25% four times in five, though small ones can be far off."}, "notes": ["The gradients are for atoms at rest. Vzz is the tensor's principal value of largest size. A coupling is the size of eQVzz/h, for the isotope's tabulated quadrupole moment Q (Stone, IAEA, INDC(NDS)-0833, 2021). A site's number counts its element's sites in the structure's order.", "The gradient at Ni is less sure than the known error says. In our repeats of gradients over 0.3 × 10²¹ V/m² that passed our other checks, our DFT code's and VASP's sizes differed by over a quarter at 17 of 48 sites of Ni and 12 of 44 of Ir, against 4% of all others."], "caution": "Some of these results are doubtful; see the notes after them.", "values": {"sites": {"Ti1": {"Vzz_1e21_V_per_m2": 6.93, "asymmetry": 0.11, "Vzz_axis": "at 87° to its shortest bond (to C)", "isotope": "49Ti", "quadrupole_coupling_size_MHz": 41.4, "highest_NQR_line_MHz": 8.85}, "Ti2": {"Vzz_1e21_V_per_m2": -4.9, "asymmetry": 0.16, "Vzz_axis": "along c", "isotope": "49Ti", "quadrupole_coupling_size_MHz": 29.3, "highest_NQR_line_MHz": 6.25}, "Ti3": {"Vzz_1e21_V_per_m2": 1.25, "asymmetry": 0.34, "Vzz_axis": "at 36° to its shortest bond (to C)", "isotope": "49Ti", "quadrupole_coupling_size_MHz": 7.44, "highest_NQR_line_MHz": 1.58}, "Ni": {"Vzz_1e21_V_per_m2": -6.82, "asymmetry": 0.18, "isotope": "61Ni", "quadrupole_coupling_size_MHz": 26.7, "highest_NQR_line_MHz": 13.4}, "C": {"Vzz_1e21_V_per_m2": -0.24, "asymmetry": 0.82}}}, "structure": {"cell": {"a": 3.08, "b": 10.247, "c": 10.962}, "sites": [["Ti", "4a", 0, 0, 0], ["Ti", "4c", 0, 0.4347, 0.25], ["Ti", "8f", 0, 0.2662, 0.6085], ["Ni", "4c", 0, 0.1124, 0.25], ["C", "8f", 0, 0.3651, 0.0605]], "relaxed_in": "r²SCAN", "starting_structure": "a calculated one from the Alexandria database"}, "ground_state": {"method": "r²SCAN", "program": "our DFT code", "energy_above_hull_meV_per_atom": 39, "magnetic_order": "none"}, "notes_on_the_results": {"notes": ["At Ni and C, a coarser mesh of k-points may change the gradient by up to a quarter, or by 0.04 × 10²¹ V/m² where it is small.", "Where the asymmetry is near 1, Vzz's sign and axis say little."]}, "run_times": {"this_property": ["Our DFT code, r²SCAN single point with electric field gradients, 2 runs (14 atoms): 13 s (576 k-points) and 25 s (1,176 k-points) on 16 vCPUs (AMD EPYC)."]}}